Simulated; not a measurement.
{"material": "amorphous Sc₀.₆Zr₀.₄O₁.₇ on monolayer WSe₂", "family": "amorphous insulators on monolayer channels", "design": {"channel": "WSe2", "host": "Sc", "guest": "Zr", "share": 0.4, "nitrogen": 0}, "what": "one cell of amorphous Sc₀.₆Zr₀.₄O₁.₇", "formula": "Sc24Zr16O68", "method": "Quenched from the melt with the learned potential PET-MAD, which also gave the vibrations, and relaxed with its cell in r²SCAN (our DFT code). The gap with vibrations is from one snapshot, so its difference from the gap at rest is noisy. A gap is at Γ. It passes over one filled level for every 20 anions, and up to as many empty ones that are spread over fewer than ten atoms. The optical permittivity is from r²SCAN in VASP.", "check_against_measurements": {"summary": "This method failed its check, against 20 barriers for holes by photoemission on MoS₂ and WS₂ of one or more layers. A change of insulator was 1.31 eV off (root mean square), where 0.5 was allowed and predicting no change gives 1.28. The values were 1.0 eV off, and the worst, one each of TiO₂ and ZnO, 2.5 eV. Three changes of channel on silica were 0.95 eV off, against 0.57. Six conduction edges by internal photoemission were from 0.4 eV too low to 1.4 eV too high. These figures are from before hydrogen was tethered to the anions in the melt. The channel's gap, which the barrier for electrons subtracts, is unchecked, as are the density, the permittivity and the bonds.", "properties": {}}, "caveats": ["By our own rule, a cell is partly crystallised if its cations' strongest Bragg peak is over half a perfect crystal's. Glassy ones have 0.15 to 0.4 of it, and some lie between.", "The hybrid's gaps of these glasses can miss those of real films by about 2 eV either way. Silica's is 9.9 eV against a measured 8.9 (Afanas'ev and Stesmans, 2000)."], "quench_ps": 13.8, "partly_crystallised": false, "density_g_cm3": 4.263, "optical_permittivity_zz": 4.24, "gap_ev": {"r2scan": 4.267, "hse06": 5.387, "dielectric_dependent_pbe0": 6.021, "dielectric_dependent_pbe0_with_vibrations": 5.583}, "cations": {"Sc": {"anions_around": 5.917, "median_bond_angstrom": 2.104}, "Zr": {"anions_around": 6.188, "median_bond_angstrom": 2.124}}, "largest_force_left_ev_angstrom": 0.032, "structure_from_learned_potential": {"lattice_angstrom": [[11.249, 0.0, 0.0], [0.0, 11.249, 0.0], [0.0, 0.0, 11.249]], "sites_fractional": [["O", 0.6738, 0.2182, 0.0641], ["O", 0.8187, 0.123, 0.8729], ["Sc", 0.5483, 0.0833, 0.0139], ["O", 0.2963, 0.9838, 0.3267], ["O", 0.6468, 0.7031, 0.3364], ["O", 0.1886, 0.5619, 0.5454], ["O", 0.956, 0.1788, 0.6915], ["O", 0.6523, 0.5833, 0.6659], ["O", 0.8554, 0.8355, 0.0787], ["Sc", 0.5401, 0.2983, 0.7856], ["O", 0.9476, 0.4145, 0.3402], ["Zr", 0.5196, 0.0108, 0.724], ["O", 0.2061, 0.2036, 0.2234], ["Zr", 0.2828, 0.8128, 0.646], ["O", 0.1795, 0.3155, 0.6549], ["Zr", 0.707, 0.7572, 0.7015], ["O", 0.6738, 0.2996, 0.6744], ["Zr", 0.2301, 0.6708, 0.9047], ["Zr", 0.1054, 0.6762, 0.2085], ["O", 0.4965, 0.8276, 0.643], ["O", 0.949, 0.0522, 0.0379], ["O", 0.827, 0.2577, 0.503], ["Zr", 0.8563, 0.2094, 0.0512], ["Sc", 0.858, 0.4974, 0.216], ["Zr", 0.5183, 0.7743, 0.4665], ["Sc", 0.538, 0.2267, 0.5153], ["O", 0.187, 0.824, 0.812], ["O", 0.8512, 0.0124, 0.5465], ["Zr", 0.8693, 0.6594, 0.98], ["O", 0.6281, 0.1467, 0.361], ["Sc", 0.2626, 0.1564, 0.6662], ["Sc", 0.2036, 0.132, 0.3854], ["Zr", 0.6047, 0.5186, 0.3388], ["Sc", 0.7578, 0.4348, 0.577], ["Sc", 0.2697, 0.9651, 0.888], ["O", 0.0412, 0.0117, 0.3477], ["O", 0.4369, 0.0191, 0.1432], ["O", 0.8769, 0.7254, 0.6114], ["O", 0.9741, 0.677, 0.3486], ["Sc", 0.5014, 0.8065, 0.9682], ["O", 0.4628, 0.5934, 0.4266], ["O", 0.4224, 0.4297, 0.7211], ["Zr", 0.5684, 0.3681, 0.0755], ["Sc", 0.7077, 0.9905, 0.4435], ["O", 0.1184, 0.2898, 0.4171], ["O", 0.7752, 0.5449, 0.4205], ["O", 0.7009, 0.3982, 0.2219], ["Sc", 0.2898, 0.6191, 0.4086], ["Sc", 0.3854, 0.6271, 0.127], ["O", 0.8026, 0.8873, 0.3062], ["Sc", 0.2577, 0.2152, 0.0625], ["O", 0.8687, 0.4941, 0.9298], ["O", 0.2152, 0.0365, 0.0441], ["Sc", 0.7683, 0.2583, 0.3383], ["O", 0.9944, 0.2746, 0.9295], ["O", 0.1732, 0.4943, 0.8459], ["O", 0.5453, 0.9187, 0.3696], ["O", 0.1704, 0.3682, 0.0742], ["Zr", 0.0415, 0.444, 0.9729], ["Sc", 0.8071, 0.9417, 0.9138], ["O", 0.3857, 0.1774, 0.4341], ["O", 0.5214, 0.7473, 0.1342], ["O", 0.5789, 0.4315, 0.9129], ["O", 0.5795, 0.1383, 0.8457], ["O", 0.7516, 0.6332, 0.1287], ["O", 0.6211, 0.0758, 0.5826], ["Sc", 0.0228, 0.5322, 0.4541], ["Sc", 0.0092, 0.2833, 0.5563], ["O", 0.6898, 0.9389, 0.7643], ["O", 0.2073, 0.6062, 0.0707], ["O", 0.9692, 0.9459, 0.8088], ["O", 0.1967, 0.1275, 0.8326], ["O", 0.9859, 0.5793, 0.1118], ["Sc", 0.4597, 0.0619, 0.3139], ["O", 0.0927, 0.8544, 0.1723], ["Sc", 0.5126, 0.5725, 0.8014], ["Sc", 0.0998, 0.3538, 0.2506], ["O", 0.3327, 0.777, 0.4793], ["Sc", 0.7795, 0.1364, 0.6753], ["O", 0.4402, 0.1882, 0.6733], ["Sc", 0.0202, 0.9699, 0.5188], ["O", 0.1064, 0.8308, 0.5972], ["O", 0.3261, 0.6543, 0.7351], ["O", 0.3292, 0.9797, 0.6983], ["O", 0.9438, 0.4473, 0.5904], ["Zr", 0.0125, 0.1176, 0.843], ["O", 0.6895, 0.8218, 0.5262], ["O", 0.6012, 0.7198, 0.8529], ["Zr", 0.9424, 0.9691, 0.2041], ["O", 0.3124, 0.8171, 0.01], ["O", 0.411, 0.6213, 0.9504], ["O", 0.0379, 0.674, 0.9], ["O", 0.438, 0.2504, 0.0435], ["Zr", 0.6931, 0.7976, 0.175], ["O", 0.649, 0.9254, 0.0339], ["O", 0.2835, 0.7255, 0.2511], ["Sc", 0.0001, 0.7833, 0.748], ["O", 0.9357, 0.3542, 0.1279], ["O", 0.4853, 0.4885, 0.1905], ["Sc", 0.816, 0.722, 0.4366], ["O", 0.8313, 0.7656, 0.8391], ["O", 0.1607, 0.5272, 0.3114], ["O", 0.1417, 0.0908, 0.5544], ["Zr", 0.2524, 0.47, 0.6886], ["O", 0.853, 0.1385, 0.2269], ["O", 0.6139, 0.3812, 0.4523], ["Zr", 0.2729, 0.9168, 0.1664], ["O", 0.4502, 0.9646, 0.8952]]}, "structure_after_r2scan": {"lattice_angstrom": [[10.942, -0.196, -0.075], [-0.196, 11.271, -0.115], [-0.075, -0.115, 11.459]], "sites_fractional": [["O", 0.675, 0.2237, 0.0642], ["O", 0.8263, 0.1304, 0.88], ["Sc", 0.5484, 0.0867, 0.0106], ["O", 0.2941, 0.9905, 0.3168], ["O", 0.6487, 0.6983, 0.3298], ["O", 0.183, 0.5587, 0.5451], ["O", 0.9624, 0.1818, 0.7004], ["O", 0.6535, 0.5819, 0.6804], ["O", 0.8562, 0.8278, 0.0762], ["Sc", 0.5482, 0.3022, 0.7815], ["O", 0.9261, 0.4039, 0.3396], ["Zr", 0.5192, 0.015, 0.7226], ["O", 0.1699, 0.1935, 0.2133], ["Zr", 0.2893, 0.8077, 0.6452], ["O", 0.1808, 0.3127, 0.6561], ["Zr", 0.7014, 0.7657, 0.6996], ["O", 0.6856, 0.2983, 0.6721], ["Zr", 0.2289, 0.6727, 0.9008], ["Zr", 0.1014, 0.6794, 0.2091], ["O", 0.4945, 0.8303, 0.6371], ["O", 0.9441, 0.0462, 0.039], ["O", 0.8385, 0.2126, 0.4933], ["Zr", 0.8622, 0.2093, 0.0543], ["Sc", 0.8531, 0.5048, 0.2136], ["Zr", 0.5164, 0.7789, 0.4571], ["Sc", 0.5457, 0.2241, 0.5134], ["O", 0.1907, 0.8195, 0.8038], ["O", 0.8576, 0.9927, 0.5618], ["Zr", 0.864, 0.6506, 0.9697], ["O", 0.6324, 0.1483, 0.3617], ["Sc", 0.2641, 0.1569, 0.6676], ["Sc", 0.2024, 0.1378, 0.3777], ["Zr", 0.601, 0.514, 0.3465], ["Sc", 0.75, 0.4525, 0.5927], ["Sc", 0.2664, 0.9657, 0.8852], ["O", 0.0383, 0.0115, 0.3511], ["O", 0.4466, 0.0119, 0.1408], ["O", 0.8723, 0.7241, 0.6143], ["O", 0.9602, 0.6666, 0.3377], ["Sc", 0.5001, 0.8125, 0.9695], ["O", 0.4601, 0.592, 0.4302], ["O", 0.4215, 0.4281, 0.7226], ["Zr", 0.5624, 0.3682, 0.0784], ["Sc", 0.7183, 0.0001, 0.4439], ["O", 0.1206, 0.2985, 0.4163], ["O", 0.7726, 0.5517, 0.4382], ["O", 0.6948, 0.4013, 0.2285], ["Sc", 0.283, 0.6142, 0.4088], ["Sc", 0.3813, 0.6209, 0.1264], ["O", 0.8027, 0.8917, 0.3022], ["Sc", 0.233, 0.2203, 0.0558], ["O", 0.8815, 0.4846, 0.9219], ["O", 0.2154, 0.0338, 0.0413], ["Sc", 0.7835, 0.262, 0.3402], ["O", 0.039, 0.2626, 0.9626], ["O", 0.174, 0.4913, 0.8481], ["O", 0.5478, 0.9223, 0.3676], ["O", 0.1864, 0.3862, 0.0985], ["Zr", 0.0565, 0.4529, 0.9883], ["Sc", 0.8135, 0.9397, 0.9218], ["O", 0.3893, 0.1838, 0.4232], ["O", 0.517, 0.751, 0.1322], ["O", 0.5751, 0.4298, 0.9177], ["O", 0.5795, 0.1447, 0.8438], ["O", 0.7419, 0.6249, 0.1145], ["O", 0.6241, 0.072, 0.5806], ["Sc", 0.0087, 0.524, 0.4526], ["Sc", 0.0119, 0.272, 0.5556], ["O", 0.6965, 0.9481, 0.7631], ["O", 0.1954, 0.6091, 0.0645], ["O", 0.9816, 0.9482, 0.8186], ["O", 0.2082, 0.1311, 0.8345], ["O", 0.9775, 0.5872, 0.1064], ["Sc", 0.4664, 0.0647, 0.3083], ["O", 0.0918, 0.8557, 0.1771], ["Sc", 0.5096, 0.5716, 0.8108], ["Sc", 0.0911, 0.351, 0.2528], ["O", 0.3268, 0.7751, 0.4761], ["Sc", 0.7848, 0.1266, 0.6797], ["O", 0.446, 0.1878, 0.6669], ["Sc", 0.0265, 0.966, 0.5177], ["O", 0.1078, 0.8305, 0.596], ["O", 0.3294, 0.6516, 0.737], ["O", 0.3268, 0.9807, 0.6946], ["O", 0.938, 0.4356, 0.5861], ["Zr", 0.0182, 0.122, 0.8489], ["O", 0.6873, 0.8218, 0.5236], ["O", 0.5914, 0.7312, 0.8465], ["Zr", 0.9449, 0.9712, 0.2035], ["O", 0.3083, 0.819, 0.0031], ["O", 0.4091, 0.6203, 0.954], ["O", 0.0358, 0.6775, 0.8945], ["O", 0.4286, 0.245, 0.0499], ["Zr", 0.6952, 0.7914, 0.1713], ["O", 0.6529, 0.9284, 0.0305], ["O", 0.2851, 0.7217, 0.2485], ["Sc", 0.0001, 0.7865, 0.7477], ["O", 0.9344, 0.3662, 0.1253], ["O", 0.4798, 0.4877, 0.1935], ["Sc", 0.8153, 0.7255, 0.4392], ["O", 0.8283, 0.7678, 0.8385], ["O", 0.146, 0.5297, 0.3111], ["O", 0.1414, 0.1011, 0.5468], ["Zr", 0.2492, 0.4711, 0.6889], ["O", 0.8621, 0.1456, 0.2232], ["O", 0.6182, 0.3826, 0.4617], ["Zr", 0.2765, 0.9179, 0.1595], ["O", 0.4506, 0.9657, 0.8906]]}, "run_times": ["r²SCAN and HSE06 on the channel in our DFT code, 2 runs (3 to 12 atoms): 24 to 45 s each on 16 vCPUs (AMD EPYC, Intel Xeon).", "melt, quench and vibrations of the glass with PET-MAD, 6 runs (108 atoms): 1,836 to 2,384 s each on 4 vCPUs (AMD EPYC).", "r²SCAN relaxation of the glass in our DFT code, 6 runs (108 atoms): 117 to 609 s each on 16 vCPUs (AMD EPYC, Intel Xeon).", "levels of the glass in our DFT code, once with HSE06 and twice with dielectric-dependent PBE0, 6 runs (108 atoms): 247 to 283 s each on 16 vCPUs (AMD EPYC).", "melt and quench of the film with PET-MAD, 16 runs (139 atoms): 2,027 to 5,339 s each on 4 vCPUs (AMD EPYC).", "relaxation of the sheet on the film with PET-MAD and D3, 16 runs (175 atoms): 503 to 1,194 s each on 4 vCPUs (AMD EPYC).", "r²SCAN+rVV10 relaxation of the stack in our DFT code, 16 runs (175 atoms): 86 to 347 s each on 16 vCPUs (AMD EPYC)."]}